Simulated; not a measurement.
{"step": "CCHCH2CO* → CCHCHCO* + H*", "face": "Ru(0001)", "about": "Part of a network of reactions for the thermal atomic layer deposition of Ru on itself. The slab was cut from the crystal at rev-vdW-DF2's lattice (a = 2.711, c = 4.276 Å), and is 6.4 Å thick, with its lowest 50% of atoms held. In rev-vdW-DF2's tests of this slab with Cl, CO and an adatom, a finer k-mesh than the energies' moved an energy of adsorption by up to 0.01 eV (0.5%), a wider cell (where the site was the same) by 0.01 eV (0.6%), and more held layers by 0.07 eV (3.3%), where the percentages are of those energies' mean size.", "method": "Plane-wave PAW DFT in our DFT code. rev-vdW-DF2 made the structures and vibrations, from starts that learned potentials proposed, and r²SCAN+rVV10, optB88-vdW and RPBE are single points on those structures. optB88-vdW is close kin to rev-vdW-DF2, so their agreement shows little, and RPBE has no dispersion, so it binds large fragments too weakly. A star marks what is adsorbed. Each fragment is alone in its cell on a clean face, where a film that grows is crowded and rough. Energies are electronic, with no zero-point energy unless they say so. The slab is Ru64, with its lowest 32 atoms held, in a cell of 1.02 nm² by 22.5 Å, with a dipole correction. Its k-mesh is 2×2 shifted for structures and 3×3 shifted for energies, which are extrapolated from a Gaussian smearing of 0.2 eV. Each energy had a search for lower electronic states. rev-vdW-DF2's also tested for a magnet, and the other methods have spin only where it found one. Wavenumbers are with the slab held still, so by the reduced mass the stretch of a bond to one of its atoms is too low, by up to about half where that atom is much the lighter. Reactants and products are each at their lowest found, and apart, from runs that aren't among those timed here. Atoms count as bonded within 1.22 times the sum of their covalent radii plus 0.1 Å, and hollows of different stacking aren't told apart.", "search": "The learned potential PET-MAD began 18 scans and 40 guesses with the bonds half made, and refined the lowest, which it also tried at 24 other places. Another learned potential climbed from 32 copies of the lowest tops. DFT tried 1 of the lowest paths, and a lower one may exist. Moves between sites and conformers are taken to be faster than the step. One calculator jumped between all these structures, which is the likely cause of any warning on its trajectory's energy.", "known_errors": ["Against 15 barriers of small molecules on Ru, Rh, Ir and NiAl, derived from measurements (three are those of functionals that match molecular beams, one of them RPBE), the mean absolute error was 0.41 eV (46% of the mean size) in rev-vdW-DF2, 0.50 (55%) in r²SCAN+rVV10, 0.35 (39%) in optB88-vdW and 0.16 (18%) in RPBE. On average rev-vdW-DF2 put the 7 from the gas 0.56 eV (77%) too low, the 5 splittings on the surface 0.29 eV (31%) too low and the 3 recombinations 0.28 eV (22%) too high. In rev-vdW-DF2, 29 differences between them of over 0.2 eV (0.87 on average) were 58% off, and 86% had the right sign. So rev-vdW-DF2 missed our pass mark (0.2 eV and 25%, with differences under 50% off and 85% right in sign). RPBE met it. Trends between faces are barely tested. No measured case had a halogen, a precursor or a large ligand, or was on Mo or a silicide.", "A random 162 steps were searched again on PET-MAD alone, about three times as hard and from another seed. In rev-vdW-DF2 its top was over 0.1 eV lower (about 14% of a typical barrier) in 24, and that much higher in 11. Only 10 of the lower ones were converged saddles that lead to the products, and those were at most 0.5 eV lower.", "As a test of the program alone, VASP made r²SCAN+rVV10 single points on the same structures for 1099 steps of smaller fragments without spin. Its barriers differed from our DFT code's by a mean 0.004 eV (0.6% of their mean size), and by at most 0.03."], "outcome": "The top is a saddle that was converged on DFT's forces, with a negative curvature along its mode. DFT relaxations from its two sides gave the structures before and after it. Those could stop at 0.05 eV/Å, so either may be a shelf and no true minimum.", "top_above_the_reactants_eV": {"rev-vdW-DF2": 0.28, "r²SCAN+rVV10": 0.22, "optB88-vdW": 0.39, "RPBE": 0.39, "range": "0.17 eV, 53% of their mean size (0.17 eV without RPBE)"}, "reaction_energy_eV": {"rev-vdW-DF2": -0.45, "r²SCAN+rVV10": -0.55, "optB88-vdW": -0.35, "RPBE": -0.33, "range": "0.22 eV, 52% of their mean size (0.20 eV without RPBE)", "signs": "agree"}, "rates": {"about": "By transition-state theory, at kT/h over the highest in free energy of the top and the two sides, with no tunnelling, diffusion or count of equivalent paths. Where two fragments meet, a constant is per site, and is to be multiplied by both coverages. The adsorbate's atoms vibrate harmonically on a rigid slab, with imaginary modes and those under 50 cm⁻¹ raised to that, which understates the entropy of what is loosely bound.", "°C": [200, 300, 400], "forward": {"rev-vdW-DF2_zero_point_change_to_the_top_eV": -0.13, "rev-vdW-DF2_prefactor_over_the_top_at_300_°C_per_s": "3.5e+12", "log10_rate_constant_per_s": {"rev-vdW-DF2": [10.9, 11.2, 11.5], "r²SCAN+rVV10": [11.6, 11.8, 11.9], "optB88-vdW": [9.8, 10.3, 10.7], "RPBE": [9.8, 10.3, 10.7], "range": [1.8, 1.5, 1.2], "range_without_RPBE": [1.8, 1.5, 1.2]}}, "backward": {"rev-vdW-DF2_zero_point_change_to_the_top_eV": -0.01, "rev-vdW-DF2_prefactor_over_the_top_at_300_°C_per_s": "7.3e+12", "log10_rate_constant_per_s": {"rev-vdW-DF2": [5.1, 6.5, 7.5], "r²SCAN+rVV10": [4.7, 6.2, 7.2], "optB88-vdW": [5.1, 6.5, 7.5], "RPBE": [5.3, 6.7, 7.6], "range": [0.6, 0.5, 0.4], "range_without_RPBE": [0.4, 0.3, 0.3]}}}, "in_rev-vdW-DF2": {"apart": {"CCHCH2CO*": "C to 3 Ru; C to 1 Ru; C to 2 Ru; O to 1 Ru", "CCHCHCO*": "C to 3 Ru (×2); C to 1 Ru (×2); O to 1 Ru", "H*": "H to 3 Ru"}, "along_the_path": {"before": {"eV_against_the_top_on_the_structures_mesh": -0.3, "parting_C4–H5_Å": 1.1, "bonded": "C to 3 Ru; C to 1 Ru; C to 2 Ru; O to 1 Ru"}, "top": {"eV_against_the_top_on_the_structures_mesh": 0.0, "parting_C4–H5_Å": 1.52, "bonded": "C to 3 Ru (×2); C to 1 Ru (×2); H to 1 Ru; O to 1 Ru"}, "after": {"eV_against_the_top_on_the_structures_mesh": -0.61, "parting_C4–H5_Å": 2.62, "bonded": "C to 3 Ru (×2); C to 1 Ru (×2); H to 3 Ru; O to 1 Ru"}}, "at_the_top": {"bonds_to_the_slab_Å": {"C1–Ru(s)": [1.99, 2.03, 2.08], "C2–Ru(s)": [2.24], "C4–Ru(s)": [2.37], "H5–Ru(s)": [1.71], "C7–Ru(s)": [2.07, 2.27, 2.39], "O8–Ru(s)": [2.1]}, "own_bonds_Å": {"C1–C2": 1.43, "C2–H3": 1.09, "C2–C4": 1.49, "C4–H6": 1.1, "C4–C7": 1.47, "C7–O8": 1.3}, "bader_charge_e": -1.08, "bader_charges_e": {"C1": -0.48, "C2": -0.09, "H3": 0.07, "C4": -0.06, "H5": -0.05, "H6": 0.08, "C7": 0.48, "O8": -1.03}, "work_function_eV": {"clean": 5.3, "with_it": 4.92}, "d_band_centre_of_the_bonded_atoms_when_clean_eV": -1.46, "largest_move_of_a_slab_atom_Å": 0.16, "wavenumbers_cm-1": "833i 155 213 255 338 358 388 467 498 509 537 627 688 786 944 1021 1040 1136 1203 1297 1326 1712 2996 3066", "structure_Å": "C1 0.00 0.00 1.30; C2 1.14 -0.15 2.14; H3 1.26 -0.96 2.87; C4 1.91 1.11 2.31; H5 3.28 0.98 1.67; H6 2.41 1.32 3.27; C7 1.23 2.24 1.66; O8 1.34 3.47 2.05; Ru(s) -1.38 -0.80 0.10; Ru(s) -0.01 1.65 0.11; Ru(s) 1.42 -0.80 0.01; Ru(s) 2.77 1.54 0.14; Ru(s) 1.36 3.97 0.02"}}, "run_times": ["a search for a fragment's poses with the learned potential PET-MAD (72 atoms): 461 s on 16 vCPUs (AMD EPYC).", "a search for a step's saddles with the learned potential PET-MAD (72 atoms): 539 s on 16 vCPUs (AMD EPYC).", "rev-vdW-DF2 search for a saddle and its ends in our DFT code, with the learned potential PET-MAD choosing the steps (72 atoms): 455 s on 16 vCPUs (AMD EPYC).", "rev-vdW-DF2 relaxation of a slab in our DFT code (64 atoms): 29 s on 16 vCPUs (AMD EPYC).", "rev-vdW-DF2 single point on a slab in our DFT code, with a search for lower electronic states, 3 runs (64 to 72 atoms): 16 to 310 s each on 16 vCPUs (AMD EPYC).", "r²SCAN+rVV10 single point on a slab in our DFT code, with a search for lower electronic states, 2 runs (64 to 72 atoms): 130 to 253 s each on 16 vCPUs (AMD EPYC, Intel Xeon).", "optB88-vdW single point on a slab in our DFT code, with a search for lower electronic states, 2 runs (64 to 72 atoms): 32 to 219 s each on 16 vCPUs (AMD EPYC, Intel Xeon).", "RPBE single point on a slab in our DFT code, with a search for lower electronic states, 2 runs (64 to 72 atoms): 24 to 125 s each on 16 vCPUs (AMD EPYC, Intel Xeon).", "searches for saddles and their ends with a learned potential, and not DFT (72 atoms): 19 s on one shared H100.", "rev-vdW-DF2 force constants of an adsorbate by finite differences in our DFT code, 2 runs (72 atoms): 308 to 442 s each on 16 vCPUs (AMD EPYC, Intel Xeon)."]}